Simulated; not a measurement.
{"formula": "V4C3", "space_group": "Cmmm", "property": "relaxed structure and formation energy", "method": {"name": "r²SCAN", "program": "dft", "known_error": "On alloys and other crystals with few anions or none in our tests, it missed measured formation enthalpies by 0.05 eV per atom and volumes by 1.5% on average. Its competing phases and elements may have used any of our builds. Put on one zero, their energies agreed within 0.13 meV per atom in nine of ten, but about one magnetic run in fifty ended in another state."}, "notes": ["A learned potential took the relaxation's first steps, and DFT finished it. No distortion of lower symmetry was looked for, except any that an order of spins or orbitals brings, so the crystal may be unstable against one.", "The hull is built from a list of measured and predicted phases of these elements, in the same method. Most of those were relaxed by a learned potential and then loosely by DFT, which in a few left the potential's cell as it was.", "In our tests the cohesive energies of 22 transition metals missed by 0.4 eV per atom on average, and a compound carries its elements' errors in proportion.", "The states at the Fermi level are averaged over about 0.1 eV.", "A label such as V1 counts that element's sites, in the structure's order.", "The formation energy is relative to bcc V and graphite."], "structure": {"cell": {"a": 5.757, "b": 8.237, "c": 2.911}, "sites": [["V", "4g", 0.2581, 0, 0], ["V", "4j", 0, 0.2578, 0.5], ["C", "2c", 0.5, 0, 0.5], ["C", "4e", 0.25, 0.25, 0]], "relaxed_in": "r²SCAN", "before_relaxation": {"source": "a calculated one from the Alexandria database", "space_group": "Cmmm", "cell": {"a": 5.782, "b": 8.282, "c": 2.929}, "sites": [["V", "4g", 0.2585, 0, 0], ["V", "4j", 0, 0.258, 0.5], ["C", "2c", 0.5, 0, 0.5], ["C", "4e", 0.25, 0.25, 0]]}}, "values": {"formation_energy_eV_per_atom": -0.579, "energy_above_hull_meV_per_atom": 64, "cohesive_energy_eV_per_atom": 6.51, "band_gap_eV": 0.0, "states_at_fermi_level_per_eV_per_atom": 0.61, "unenhanced_sommerfeld_coefficient_mJ_per_K2_per_mol_of_atoms": 1.43, "density_g_per_cm3": 5.77, "volume_Å3_per_atom": 9.86, "magnetic_order": "none", "dimensions_of_bonding": 3, "is_polar": false, "nearest_neighbours_Å": {"V–C": 2.0}, "neighbours": {"V1": "4 C (2 at 2.01 and 2 at 2.06 Å) and 12 V at 2.78 to 2.97 Å", "V2": "5 C (1 at 2.00 and 4 at 2.05 Å) and 12 V at 2.84 to 2.97 Å", "C1": "6 V (2 at 2.00 and 4 at 2.01 Å)", "C2": "6 V (4 at 2.05 and 2 at 2.06 Å)"}, "lowest_mixture_of_other_formulas": [{"formula": "V6C5", "space_group": "P3_112", "share_of_atoms": 0.786, "formation_energy_eV_per_atom": -0.662, "structure_is_from": "the Materials Project"}, {"formula": "V2C", "space_group": "Pnma", "share_of_atoms": 0.214, "formation_energy_eV_per_atom": -0.572, "structure_is_by_analogy": true}], "energy_above_that_mixture_meV_per_atom": 64}, "notes_on_the_results": {"notes": ["Through its 4 C, V1 shares edges with 5 V, and corners with 10 V (V–C–V 93 to 180°). Through its 5 C, V2 shares edges with 8 V, and corners with 9 V (V–C–V 93 to 180°).", "The V₂C in the mixture lies 9 meV per atom below a measured form, which is in space group Pbcn (COD 1533881).", "Another structure of this formula, one from the Materials Project in space group R-3m, lies 31 meV per atom above the crystal.", "The relaxed crystal is itself among the listed phases, one from Alexandria.", "No lower state came from starting with parallel or opposed spins."]}, "run_times": {"relaxation_and_ground_state": ["The learned potential PET-OMat, first guess at the structure, which DFT may not use (7 atoms): 9 s on 4 vCPUs (Intel Xeon).", "r²SCAN single point, 15 runs: from 6 s (7 atoms, 120 k-points, spin-polarised) to 28 s (14 atoms, 216 k-points, spin-polarised, light settings) on 4 vCPUs, summing to 3.0 min.", "r²SCAN single point (14 atoms, 6×6×6 k-mesh, spin-polarised, light settings): 7 s on 16 vCPUs (AMD EPYC).", "r²SCAN relaxation (7 atoms, 600 k-points, 6 steps): 6 s on 16 vCPUs (AMD EPYC).", "r²SCAN single point with band energies (7 atoms, 672 k-points, bands at 478 k-points): 8 s on 16 vCPUs (AMD EPYC).", "Together these used 18 vCPU-minutes."]}}